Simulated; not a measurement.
{"formula": "Ba2Sr5B4S13", "space_group": "C2/c", "property": "spin–orbit splittings at the band edges", "method": {"name": "r²SCAN with spin–orbit coupling", "program": "dft", "known_error": "In our tests on 11 semiconductors with no atom heavier than tellurium, r²SCAN's split-off energies were typically 5% under the measured ones (in Carrier and Wei, arXiv:cond-mat/0403409), while its gaps are usually too narrow, and its spin splittings have had only one test against measurement (Sakano et al., arXiv:1205.3005)."}, "notes": ["The bands, and so the gap, were made self-consistent with spin–orbit coupling, with no atom moved.", "The crystal has an inversion, which with time reversal keeps every level twofold, so no band's spins are split.", "Coordinates of k are in the reciprocal axes of the conventional cell.", "The remaining notes are on the crystal's structure and ground state.", "The gap in r²SCAN is typically 20 to 30% too narrow, by our tests."], "values": {"r²SCAN_gap_without_the_coupling_eV": 2.87, "r²SCAN_gap_with_the_coupling_eV": 2.86, "valence_top_at": "near k = (0.15, 0.02, −0.02)", "conduction_bottom_at": "near k = (0.04, 0.04, −0.29)", "valence_spin_splitting_meV": 0, "valence_spin_splitting_coefficient_α_eV_Å": 0, "conduction_spin_splitting_meV": 0, "conduction_spin_splitting_coefficient_α_eV_Å": 0}, "structure": {"cell": {"a": 9.906, "b": 23.454, "c": 9.888, "beta": 90.11}, "sites": [["Ba", "4e", 0, 0.0089, 0.25], ["Ba", "4e", 0, 0.3297, 0.25], ["Sr", "4e", 0, 0.5018, 0.25], ["Sr", "8f", 0.1071, 0.1715, 0.9754], ["Sr", "8f", 0.2259, 0.3273, 0.6432], ["B", "8f", 0.0981, 0.3831, 0.9275], ["B", "8f", 0.1785, 0.1151, 0.6508], ["S", "4e", 0, 0.1997, 0.25], ["S", "8f", 0.0494, 0.4186, 0.5058], ["S", "8f", 0.0947, 0.0777, 0.5141], ["S", "8f", 0.1023, 0.3044, 0.9321], ["S", "8f", 0.1811, 0.194, 0.6486], ["S", "8f", 0.2333, 0.4213, 0.8442], ["S", "8f", 0.2471, 0.0799, 0.7983]], "relaxed_in": "r²SCAN", "starting_structure": "a calculated one from the Materials Project"}, "ground_state": {"method": "r²SCAN", "program": "dft", "energy_above_hull_meV_per_atom": 0, "magnetic_order": "none"}, "notes_on_the_results": {"notes": ["Without the coupling, neither edge is a threefold level that lies clear of the other bands, so no split-off energy is given."]}, "run_times": {"this_property": ["r²SCAN+SOC single point with band energies (48 atoms, 12 k-points, with a search for the band edges over many further k-points): 65 s on 16 vCPUs (AMD EPYC)."]}}